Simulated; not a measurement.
{"formula": "TaW", "space_group": "Fd-3m", "property": "lattice thermal conductivity", "of": {"temperature_K": 600}, "method": {"name": "the phonons' Boltzmann equation with three-phonon, four-phonon and isotope scattering but none by electrons, and wave-like tunnelling between branches, on forces from r²SCAN", "program": "The DFT code, phono3py 4.13 and FourPhonon 1.3, with our own scripts for the force constants", "known_error": "In our test on six metals, against the lattice's part in published calculations that have the electrons' scattering, three came within 15% and three were about 2 to 4 times too high, and four carbides and nitrides that we checked for their high values were 4 to 9 times too high."}, "notes": ["The conductivity is the ordered model's. Scattering by disorder is left out, so the disordered alloy's may be several times lower, above all where it mixes unlike masses.", "The conductivity is a mean over directions, for the perfect lattice as it is at 0 K, whether or not that survives to this temperature.", "The force constants were fitted to the forces in 72 randomly displaced supercells, without the long-range forces of Born charges, which need a gap.", "In r²SCAN the crystal has no gap, or one of under 0.1 eV. Heat that electrons carry, which is most of a good metal's, is left out, and so is their scattering of phonons. In our test, InAs, InSb and black phosphorus, whose calculated gaps are under 0.1 eV, came within 13% of their measured conductivities. Cu, TiC and θ-TaN came within 15% of the lattice's part in published calculations that have that scattering, but W was 4 times as high. Al was about 2 to 3.5 times as high as published even without it. TiN, HfN, TaC and NbC, which were checked for their high values, were 4 to 9 times as high as published lattice parts.", "The strongest bonds set the cubic forces' share, which says little of a loosely held atom.", "The carriers' medians are weighted by the heat that each mode carries, and that of the free path needn't be the product of the other two. These medians follow whichever modes still carry the heat, so more scattering can raise them.", "Branches are counted from the lowest at each wavevector.", "The phonons' mesh has 3,375 wavevectors, and a listed mode's share of the heat is that of all its equivalent wavevectors together. The modes nearest Γ also stand for the longer waves that the mesh misses, so their shares, and those of the lowest frequencies, depend on the mesh. The four-phonon rates are sampled at random, so the lifetime and share of a mode that is scattered mostly that way can be far off.", "The grains' walls are taken to scatter every phonon.", "The heat capacity and the diffusivity too are the vibrations' alone.", "The supercells' electrons are smeared by 0.2 eV, which weakens any anomaly that comes from the Fermi surface.", "Wavevectors q are in the reciprocal axes of the conventional cell.", "The values leave out spin–orbit coupling."], "caution": "Some of these results are doubtful; see the notes after them.", "values": {"conductivity_W_per_m_K": 45, "isotopically_pure_conductivity_W_per_m_K": 47, "conductivity_in_100_nm_grains_W_per_m_K": 27, "lattice_thermal_diffusivity_mm2_per_s": 18, "isochoric_heat_capacity_MJ_per_m3_K": 2.44, "heat_carriers": {"median_free_path_nm": 57, "median_speed_km_per_s": 2.4, "median_lifetime_ps": 22, "percent_of_heat_capacity_that_carries_half_the_heat": 11}, "frequency_below_which_heat_is_carried_cm-1": {"50%": 112, "90%": 161}, "percent_of_heat_by_frequency_cm-1": {"0 to 40": 7, "40 to 60": 5, "60 to 80": 10, "80 to 100": 15, "100 to 120": 18, "120 to 140": 17, "140 to 160": 17, "160 to 180": 9, "over 180": 2}, "percent_of_heat_by_branch": {"1": 21, "2": 18, "3": 26, "4": 7, "5": 4, "6": 7, "7 to 12": 17}, "modes_that_carry_the_most_heat": [{"branch": 3, "at": "q = (1/15, 1/15, 1/15)", "equivalent_wavevectors": 8, "frequency_cm-1": 27, "speed_km_per_s": 4.4, "lifetime_ps": 150, "percent_of_heat": 1.7}, {"branch": 3, "at": "q = (2/15, 0, 0)", "equivalent_wavevectors": 6, "frequency_cm-1": 33, "speed_km_per_s": 4.7, "lifetime_ps": 130, "percent_of_heat": 1.2}, {"branch": 3, "at": "q = (7/15, 1/5, 1/15)", "equivalent_wavevectors": 48, "frequency_cm-1": 116, "speed_km_per_s": 3.9, "lifetime_ps": 28, "percent_of_heat": 1.1}, {"branch": 3, "at": "q = (1/3, 1/5, 1/15)", "equivalent_wavevectors": 48, "frequency_cm-1": 90, "speed_km_per_s": 4.1, "lifetime_ps": 25, "percent_of_heat": 1.1}, {"branch": 3, "at": "q = (2/5, 4/15, 2/15)", "equivalent_wavevectors": 48, "frequency_cm-1": 110, "speed_km_per_s": 3.8, "lifetime_ps": 22, "percent_of_heat": 0.9}, {"branch": 3, "at": "q = (7/15, 1/3, 1/15)", "equivalent_wavevectors": 48, "frequency_cm-1": 124, "speed_km_per_s": 3.5, "lifetime_ps": 26, "percent_of_heat": 0.8}, {"branch": 3, "at": "q = (1/5, 1/5, 1/15)", "equivalent_wavevectors": 24, "frequency_cm-1": 66, "speed_km_per_s": 4.2, "lifetime_ps": 36, "percent_of_heat": 0.8}, {"branch": 3, "at": "q = (4/15, 2/15, 2/15)", "equivalent_wavevectors": 24, "frequency_cm-1": 75, "speed_km_per_s": 4.2, "lifetime_ps": 34, "percent_of_heat": 0.7}], "heat_capacity_weighted_anharmonic_linewidth_percent_of_frequency": 0.23, "cubic_forces_at_classical_thermal_displacements_percent_of_harmonic": 11, "four_phonon_percent_of_heat_carrying_phonons_scattering": 19, "tunnelling_percent_of_conductivity": 0}, "structure": {"origin_choice": 2, "cell": {"a": 6.449}, "sites": [["Ta", "8a", 0.125, 0.125, 0.125], ["W", "8b", 0.375, 0.375, 0.375]], "relaxed_in": "r²SCAN", "starting_structure": "an ordered model of a disordered alloy, made by putting other elements into a structure from the Materials Project or the Crystallography Open Database and relaxing it with the learned potential PET-OMat"}, "ground_state": {"method": "r²SCAN", "program": "dft", "energy_above_hull_meV_per_atom": 39, "magnetic_order": "none"}, "notes_on_the_results": {"notes": ["Its phonons live so long that scattering by electrons, which is left out, may well dominate. So the conductivity may be several times too high, and fall too fast with temperature.", "The conductivity would be 44% higher without four-phonon scattering, and 19% lower in the relaxation-time approximation. The rise without four-phonon scattering is more than those collisions' share suggests, partly since it rests on modes with little other scattering, which are sampled coarsely.", "Our own correction for the longest sound waves, which phono3py's mesh samples poorly, gives 2% of the conductivity.", "A separate calculation of its harmonic spectrum, by frozen waves, found no imaginary mode at its own wavevectors.", "The remaining notes are on the crystal's structure and ground state.", "The crystal lies 39 meV per atom above another structure of this formula, one from OQMD in space group Imma."]}, "run_times": {"this_property": ["Drawing of randomly displaced supercells: 1 s on 4 vCPUs (AMD EPYC).", "r²SCAN single point, 74 runs: from 8 s (20 atoms, 48 k-points) to 50 s (32 atoms, 96 k-points) on 16 vCPUs (AMD EPYC), summing to 25 min.", "r²SCAN single point, 2 runs (16 atoms, 4×4×4 k-mesh): 27 to 28 s each on 4 vCPUs (AMD EPYC).", "phono3py and FourPhonon, phonon Boltzmann transport with three-phonon scattering and randomly sampled four-phonon processes, after a fit of force constants to given forces (4 atoms, 3,375 three-phonon q-points): 79 s on 16 vCPUs (Intel Xeon).", "Together these used 7.2 vCPU-hours."]}}